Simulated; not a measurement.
{"formula": "YIn3S6", "space_group": "P2_1/m", "property": "point defect", "of": {"defect": "interstitial In"}, "method": {"name": "r²SCAN supercell at one k-point, searched from several starting structures in PBEsol, corrected for its size, and set against HSE06's band edges", "program": "VASP 6.6.1, with our DFT code for the band edges and the permittivity, and pydefect 0.10.1 for the correction"}, "notes": ["Charges from +3 to +1 were calculated, in a supercell of 60 atoms whose images lie 10.8 Å apart. There, at one mean-value k-point, away from Γ, VASP relaxed seven defect structures with PBEsol, and then, with r²SCAN, the best at each charge that the defect held. A relaxation stops, often at its first step in the second functional, once it is predicted to gain under 4 meV more in the first or 8 meV in the second, and that gain is counted. One that runs out of steps may have up to 50 meV left. The size correction (after Kumagai and Oba) uses a static permittivity of 17 to 22 by axis.", "The remaining notes are on the crystal's structure and ground state.", "The gap in r²SCAN is typically 20 to 30% too narrow, by our tests."], "caution": "Some of these results are doubtful; see the notes after them.", "values": {"host_band_gap_eV": 1.98, "stable_charges": [3, 2, 1, 0], "further_charges_may_be_stable": true, "transition_levels": [{"charges": "+3/+2", "above_valence_band_eV": 1.45, "below_conduction_band_eV": 0.52}, {"charges": "+2/+1", "above_valence_band_eV": 1.48, "below_conduction_band_eV": 0.5}, {"charges": "+1/0", "above_valence_band_eV": 1.97, "below_conduction_band_eV": 0.01, "kind": "shallow donor"}], "formation_energy_with_fermi_level_at_valence_band_top_eV": {"+3": -2.67, "+2": -1.22, "+1": 0.26, "0": 2.23}, "formation_energy_with_fermi_level_in_mid_gap_eV": 0.29, "growth_for_these_energies": {"favours_the_defect": "most", "chemical_potentials_from_elements_at_0_K_eV": {"In": -0.38}, "in_equilibrium_with": ["the phases into which the crystal would decompose, in its place", "solid In₂S₃ from the Materials Project", "solid InS from the Materials Project"]}, "opposite_growth": {"chemical_potentials_from_elements_at_0_K_eV": {"In": -1.92}, "in_equilibrium_with": ["the phases into which the crystal would decompose, in its place", "elemental S", "solid In₂S₃ from the Materials Project"], "adds_to_formation_energy_eV": 1.54}, "unpaired_electrons": {"+3": 0, "+2": 1, "+1": 0}}, "structure": {"cell": {"a": 10.85, "b": 3.852, "c": 11.221, "beta": 111.95}, "sites": [["Y", "2e", 0.2019, 0.25, 0.051], ["In", "2e", 0.334, 0.25, 0.4387], ["In", "2e", 0.5962, 0.25, 0.1692], ["In", "2e", 0.9824, 0.25, 0.7048], ["S", "2e", 0.1049, 0.25, 0.4515], ["S", "2e", 0.2396, 0.25, 0.7976], ["S", "2e", 0.5616, 0.25, 0.3961], ["S", "2e", 0.5895, 0.25, 0.9283], ["S", "2e", 0.7606, 0.25, 0.7449], ["S", "2e", 0.9631, 0.25, 0.101]], "relaxed_in": "r²SCAN", "starting_structure": "a calculated one from the Alexandria database"}, "ground_state": {"method": "r²SCAN", "program": "our DFT code", "energy_above_hull_meV_per_atom": 34, "magnetic_order": "none"}, "notes_on_the_results": {"notes": ["Aligned by the mean electrostatic potential, HSE06's valence-band top lies 0.37 eV below r²SCAN's, and its conduction-band bottom 0.04 eV above r²SCAN's, whose gap is 1.57 eV with the supercell's settings. Unless it is said below, a deep level stays put while those edges move, so its depth changes by that edge's shift.", "The level (+1/0) is shallow: no supercell had that charge, and a hydrogen-like model with a calculated band mass of 0.23 free-electron masses binds it by under 0.01 eV. At a charge of +2 the electron has a wide orbital made of the band's own states, so that electron's energy is counted from the conduction-band bottom, and moves with it from r²SCAN to HSE06.", "At a charge of +3, it has 6 S at 2.54 to 2.71 Å. At a charge of +2, with one unpaired electron, it has 6 S at 2.59 to 2.76 Å. At a charge of +1, it has 6 S at 2.62 to 2.81 Å and 1 In at 3.20 Å.", "These energies put the crystal 34 meV per atom above its competing phases of other formulas, so it is taken as level with them, which narrows the chemical potentials' range or fixes them. From its element at 0 K, whatever else that would form, it costs 0.38 eV less.", "The following capture's numbers are only for information, and aren't settled, since a carrier has a wide orbital, which so small a cell confines. At a charge of +2 the defect can capture a hole from the valence-band top, which frees 1.45 eV. The atoms then move, by 1.4 amu^½ Å in mass-weighted distance, and give 0.29 eV to phonons, so the emission peaks at 1.17 eV. Of that relaxation, 0.17 eV is the correction for the cell's size, mostly for the ions' polarisation beyond it. The motion and its forces are only those within the cell. By the forces that set off that motion, the phonons' mean energy is 32 meV, and so the Huang–Rhys factor is 9.0. That makes the band 0.23 eV wide at half its height in the cold, and 0.30 eV at 300 K. The two states' parabolas cross 1.2 eV up, which is the classical barrier to capture without light. Any error in HSE06's gap passes into these energies.", "No run was made at a charge of 0, so a deeper state there isn't ruled out. No run was made at a negative charge, since the search stops where PBEsol shows no level of the defect's own for more electrons, so such a state isn't ruled out.", "With the Fermi level less than 0.89 eV above the valence-band top its energy is below zero, so it would form until it had pushed the Fermi level back.", "The charge +2 is stable by only 0.01 eV, which is within this method's error, so it may not be stable at all. Each charge's spin was chosen at a k-point that splits degenerate levels, and in PBEsol unless another came close there, so a higher one may be the true one. Only its likeliest places were calculated, so a lower one may have been missed. Only the nearest neighbours are listed, so longer bonds may be left out."], "on_the_method": {"known_error": "This sort of defect wasn't checked systematically, but donors' levels deeper than 0.1 eV were 0.4 eV from measured ones on average, and anion vacancies' 0.6 eV; formation energies were 0.5 eV off for Schottky and Frenkel pairs, nearly all in halides, and a like calculation of neutral oxygen vacancies was 0.8 eV off."}}, "run_times": {"this_property": ["Our DFT code, r²SCAN single point (20 atoms, 24 k-points): 14 s on 4 vCPUs (Intel Xeon 6975P-C).", "Our DFT code, HSE06 single point with band energies (20 atoms, 30 k-points, bands at 3 k-points): 3.9 min on 16 vCPUs (AMD EPYC).", "Our DFT code, r²SCAN single point with band energies (20 atoms, 48 k-points, bands at 4 k-points): 21 s on 4 vCPUs (Intel Xeon).", "Our DFT code, r²SCAN DFPT Γ-point phonons, permittivity and Born charges with their ground state (20 atoms, 40 k-points, further k-points of its own for the field's response): 5.2 min on 4 vCPUs (AMD EPYC).", "pydefect, finite-size charge corrections, 12 runs: 2 s each on 4 vCPUs (Intel Xeon), summing to 24 s.", "Its runs, timed or not, include those on the perfect crystal, and any on an element, but not those behind its hull of competing phases."]}}